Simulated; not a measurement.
{"series": "Loss of a proton from Ce(IV) with n × peroxide, at a net charge of +4 − n", "what_changes": "the number of ligands, n", "about": "These values are gathered from the members' own records, and the series may have further members that aren't given here. A pair of members is compared in the methods that have both. The methods disagree on it if two put it in opposite orders, each by more than any stated margin, and it's otherwise too close to tell if one is within that margin. Signs are counted likewise. A percentage is null where the mean size is within the margin. Agreement between methods doesn't show that they're right.", "quantities": [{"quantity": "pKa, with 12 outer waters", "methods_and_checks": ["Single points in def2-TZVPD and SMD water, with any CCSD(T) in a local approximation (DLPNO) and near its basis limit, on B3LYP-D4's structures and vibrations of the lowest forms that a learned potential proposed, at 25 °C. Any CCSD(T) has ωB97M-V's outer waters. All methods share their arrangements, which scatter by about 6 kJ/mol a solute, so small differences between members may be chance. Against 183 pKa values of complexes and oxoacids that were measured, or follow from measured constants, ωB97M-V's values with 12 outer waters were 1.6 powers of ten off on average (26% of their mean size), with a mean error of −0.3. The other methods' average misses were: PBE0-D3(BJ) 2.2, r²SCAN-D4 2.6, CCSD(T) 2.1 (on 81). Between like-charged cases that differ only in the ion or the ligand, the 1548 changes were off by 55% of their measured mean size, and 90% of the 1221 of a power of ten or more had the right sign. Within one oxidation state, the 563 changes were off by 80% of their measured mean size, and 85% of the 362 of a power of ten or more had the right sign. The check of ωB97M-V, whose marks were 2 powers of ten, 50% and 85%, was missed. "], "members": [{"member": "n = 1", "note": "[Ce(HO₂)(H₂O)₇]³⁺ ⇌ [Ce(O₂)(H₂O)₇]²⁺ + H⁺.", "ωB97M-V": -2.1, "PBE0-D3(BJ)": -3.0, "r²SCAN-D4": -4.2}, {"member": "n = 2", "note": "[Ce(HO₂)₂(H₂O)₅]²⁺ ⇌ [Ce(HO₂)(O₂)(H₂O)₅]⁺ + H⁺.", "ωB97M-V": 0.9, "PBE0-D3(BJ)": -0.3, "r²SCAN-D4": -1.3}], "agreement": {"margin": 0.5, "all methods": {"on_each_member's_sign": {"agree": 1, "disagree": 1}, "on_each_pair's_order": {"agree": 1, "disagree": 0}}, "PBE0-D3(BJ) against ωB97M-V": {"on_each_member's_sign": {"agree": 1, "disagree": 0, "too_close_to_tell": 1}, "on_each_pair's_order": {"agree": 1, "disagree": 0}, "mean_difference": -1.05, "mean_absolute_difference_as_percent_of_the_mean_size": 70.0, "mean_absolute_difference_in_changes_between_members_as_percent_of_their_mean_size": 10.0}, "r²SCAN-D4 against ωB97M-V": {"on_each_member's_sign": {"agree": 1, "disagree": 1}, "on_each_pair's_order": {"agree": 1, "disagree": 0}, "mean_difference": -2.15, "mean_absolute_difference_as_percent_of_the_mean_size": 143.3, "mean_absolute_difference_in_changes_between_members_as_percent_of_their_mean_size": 3.3}}}, {"quantity": "pKa, with no outer waters", "methods_and_checks": ["Single points in def2-TZVPD and SMD water, with any CCSD(T) in a local approximation (DLPNO) and near its basis limit, on B3LYP-D4's structures and vibrations of the lowest forms that a learned potential proposed, at 25 °C. Each species' form was chosen by ωB97M-V, allowing for outer waters, and so needn't be its lowest without them, or in another method. Against 184 pKa values of complexes and oxoacids that were measured, or follow from measured constants, ωB97M-V's values with no outer waters were 3.7 powers of ten off on average (61% of their mean size), with a mean error of −1.6. The other methods' average misses were: PBE0-D3(BJ) 3.7, r²SCAN-D4 3.6, LC-ωPBE-D3(BJ) 3.8, CCSD(T) 4.3 (on 98). Between like-charged cases that differ only in the ion or the ligand, the 1583 changes were off by 91% of their measured mean size, and 87% of the 1256 of a power of ten or more had the right sign. Within one oxidation state, the 564 changes were off by 118% of their measured mean size, and 85% of the 363 of a power of ten or more had the right sign. The check of ωB97M-V, whose marks were 2 powers of ten, 50% and 85%, was missed. "], "members": [{"member": "n = 1", "note": "[Ce(HO₂)(H₂O)₇]³⁺ ⇌ [Ce(O₂)(H₂O)₇]²⁺ + H⁺.", "ωB97M-V": -6.8, "PBE0-D3(BJ)": -5.1, "r²SCAN-D4": -7.1, "LC-ωPBE-D3(BJ)": -5.7}, {"member": "n = 2", "note": "[Ce(HO₂)₂(H₂O)₅]²⁺ ⇌ [Ce(HO₂)(O₂)(H₂O)₅]⁺ + H⁺.", "ωB97M-V": -3.0, "PBE0-D3(BJ)": -1.0, "r²SCAN-D4": -2.5, "LC-ωPBE-D3(BJ)": -1.3}], "agreement": {"margin": 0.5, "all methods": {"on_each_member's_sign": {"agree": 2, "disagree": 0}, "on_each_pair's_order": {"agree": 1, "disagree": 0}}, "PBE0-D3(BJ) against ωB97M-V": {"on_each_member's_sign": {"agree": 2, "disagree": 0}, "on_each_pair's_order": {"agree": 1, "disagree": 0}, "mean_difference": 1.85, "mean_absolute_difference_as_percent_of_the_mean_size": 37.8, "mean_absolute_difference_in_changes_between_members_as_percent_of_their_mean_size": 7.9}, "r²SCAN-D4 against ωB97M-V": {"on_each_member's_sign": {"agree": 2, "disagree": 0}, "on_each_pair's_order": {"agree": 1, "disagree": 0}, "mean_difference": 0.1, "mean_absolute_difference_as_percent_of_the_mean_size": 8.2, "mean_absolute_difference_in_changes_between_members_as_percent_of_their_mean_size": 21.1}, "LC-ωPBE-D3(BJ) against ωB97M-V": {"on_each_member's_sign": {"agree": 2, "disagree": 0}, "on_each_pair's_order": {"agree": 1, "disagree": 0}, "mean_difference": 1.4, "mean_absolute_difference_as_percent_of_the_mean_size": 28.6, "mean_absolute_difference_in_changes_between_members_as_percent_of_their_mean_size": 15.8}}}]}